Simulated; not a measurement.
{"material": "amorphous InGaZnO₄", "defect": "Si in place of Zn", "method": "These results are calculated by density functional theory, in the hybrid HSE06 unless a key names another functional. The film is modelled by 6 periodic cells, with no surface, which were chosen from 8 for a low energy and a wide gap. First the learned potential PET-MAD-S 1.6 quenched them from the melt at about 60 K/ps, with springs to keep hot anions from pairing. r²SCAN then aged each by keeping whichever of over 100 local disturbances lowered it, and r²SCAN+rVV10 relaxed it to zero stress. Plain r²SCAN then relaxed its atoms once more. Each site is a random Zn atom of a cell. The film only relaxes about the defect, and isn't melted or annealed with it, so an impurity that was there during growth may be bonded otherwise. Our plane-wave PAW DFT code relaxed each charge at fixed volume and spin, first in r²SCAN (500 eV) from distorted starts and from the neighbouring charges' structures, and then in HSE06 (450 eV) from the best of those, at the k-point (¼, ¼, ¼), with Γ too for the band edges. Spin–orbit coupling and zero-point motion are left out. Charged cells have Kumagai and Oba's correction, and vertical levels that of Gake et al., both in our own code, with the film's dielectric constants from perturbation theory in r²SCAN, at Γ in one to three of its cells. A carrier that is trapped away from the defect gets a point charge of its own, even in a neutral cell. Where such a neutral has one pair and no spin, the defect's point charge is shifted by the dipole of the ions' moves. With a distant carrier the correction is rough, and can be off by more than the error stated below.", "known_error": "In our tests, mostly on vacancies, H and main-group guests in oxides and nitrides, a site's thermodynamic level in HSE06 moved by 0.05 eV in VASP at the same structures (root mean square), by 0.2 in a cell four times as large, and by 0.2 with 60% more starts, which moved a mean of six sites by 0.1. Most hardly moved, and a few by 1 eV or more. Those starts moved HSE06's vertical levels by 0.4 eV, and formation energies in both HSE06 and r²SCAN by 0.2, apart from two sites in Si₃N₄. Where we compared them, HSE06's gaps of such cells lay from about 1.5 eV under measured ones (SiO₂ and AlN) to about 1 over (Nb₂O₅), so whether a level near an edge is in a real film's gap isn't settled.", "check_against_measurements": "In HSE06, eleven vertical levels in amorphous oxides were 0.9 eV from measured absorption, photoemission and detrapping energies (root mean square), which misses our bar of 0.6, though an absorption also has the attraction that these leave out. The error in a change was 1.2 eV, against 2.1 for predicting none. HSE06's thermodynamic levels in two silicate glasses failed against redox potentials in melts: under 80% of pairs were in order, and changes were worse than predicting none. A melt compensates each charge and these cells don't, and the errors follow the defect's charge, by about 1 eV for each unit.", "definitions": "A level is the Fermi level at which two relaxed charges are equal in energy, whatever barrier lies between them. A vertical level keeps the atoms of its first charge, and has no attraction between electron and hole. Each method's edges are its own highest filled and lowest empty levels of the same cell with nothing added. They can be tail states, and they and the film's own traps can lie on the miscoordinated atoms that a fast quench leaves. U is the level at which a charge gains an electron less that at which it loses one. It is given only at sites where every carrier is on or beside the defect, and the spin on the Si changes in both steps with no bond between anions made or broken, so its mean needn't be the difference of the mean levels. A carrier counts as spread if under about half of it lies in a sphere of 15 atoms' volume. So small a cell can't hold a shallow, hydrogen-like state. A state with no unpaired electron is spin-restricted. Each method has its own state of each charge, which is the lowest that it found before any correction, except that one with a spread carrier has to be 0.7 eV lower to count, and one with a carrier trapped elsewhere 0.5 eV. Charges that weren't tried can be lower, as the film itself can trap further carriers. A bond is any contact within 0.45 Å of the covalent radii's sum that no third atom bridges at over 80°. But two cations, or two anions, that have two N or O neighbours in common count as bonded only if they share a filled orbital near the gap. Formation energies have the Fermi level at the method's own valence edge, and exchange atoms with Si and hcp Zn. They leave out what the glass itself gained, where undoing the defect shows a gain. If the Si held all the change, its formal valence would be the charge plus 2.", "charges_tried": ["+2", "+1", "0", "−1"], "sites": 6, "levels": [{"charges": "+2/+1", "above_valence_edge_in_hse06_ev": null, "below_conduction_edge_in_hse06_ev": null, "above_valence_edge_by_site_in_hse06_ev": [null, null, null, null, null, null], "notes_on_hse06": ["At all 6 sites there is no value, as a carrier is spread over the cell at charge +1."]}, {"charges": "+1/0", "above_valence_edge_in_hse06_ev": null, "below_conduction_edge_in_hse06_ev": null, "above_valence_edge_by_site_in_hse06_ev": [null, null, null, null, null, null], "notes_on_hse06": ["At 4 of the 6 sites there is no value, as a carrier is spread over the cell at charge +1.", "At 2 of the 6 sites there is no value, as a carrier is spread over the cell at charge +1 and 0."]}, {"charges": "0/−1", "above_valence_edge_in_hse06_ev": null, "below_conduction_edge_in_hse06_ev": null, "above_valence_edge_by_site_in_hse06_ev": [null, null, null, null, null, null], "notes_on_hse06": ["At 4 of the 6 sites there is no value, as a carrier is spread over the cell at charge −1.", "At 2 of the 6 sites there is no value, as a carrier is spread over the cell at charge 0 and −1."]}, {"charges": "+2/0", "above_valence_edge_in_hse06_ev": {"mean": 3.01, "standard_deviation": 0.09, "sites": 4}, "below_conduction_edge_in_hse06_ev": {"mean": -0.26, "standard_deviation": 0.12, "sites": 4}, "above_valence_edge_by_site_in_hse06_ev": [3.07, null, 3.1, 2.93, null, 2.95], "above_valence_edge_in_r2scan_ev": {"mean": 2.09, "standard_deviation": 0.06, "sites": 3}, "notes_on_hse06": ["At 4 of the 6 sites it lies above the conduction edge, so charge 0 is at best metastable.", "At 4 of the 6 sites a carrier lies mainly on the film's atoms beyond the defect's first neighbours at charge 0, in a trap that the film has anyway or that the defect made.", "At 2 of the 6 sites there is no value, as a carrier is spread over the cell at charge 0."]}], "states_in_hse06": [{"charge": "+2", "sites_where_it_is_the_lowest_of_the_charges_tried_somewhere_in_the_gap": 6, "sites_by_unpaired_electrons": {"0": 6}, "bonds_of_the_added_Si": {"O": {"mean_number": 4.0, "mean_length_angstrom": 1.65}}, "formation_energy_in_r2scan_ev": {"mean": -6.06, "standard_deviation": 0.54, "sites": 6}}, {"charge": "+1", "sites_by_where_its_carriers_lie": {"some spread over the cell": 6}, "sites_where_it_is_the_lowest_of_the_charges_tried_somewhere_in_the_gap": 0}, {"charge": "0", "sites_by_where_its_carriers_lie": {"some trapped elsewhere in the film": 4, "some spread over the cell": 2}, "sites_where_it_is_the_lowest_of_the_charges_tried_somewhere_in_the_gap": 0, "sites_by_unpaired_electrons": {"0": 4}, "bonds_of_the_added_Si": {"O": {"mean_number": 4.2, "mean_length_angstrom": 1.67}}, "formation_energy_in_r2scan_ev": {"mean": -2.04, "standard_deviation": 0.33, "sites": 3}}, {"charge": "−1", "sites_by_where_its_carriers_lie": {"some spread over the cell": 6}, "sites_where_it_is_the_lowest_of_the_charges_tried_somewhere_in_the_gap": 0}], "film": {"cells": 6, "atoms_in_a_cell": {"Ga": 15, "In": 15, "O": 60, "Zn": 15}, "atoms_of_all_its_cells_by_number_of_bonds_in_r2scan": {"Ga": {"4": 48, "5": 37, "6": 5}, "In": {"5": 43, "6": 47}, "O": {"2": 1, "3": 147, "4": 210, "5": 2}, "Zn": {"3": 1, "4": 60, "5": 28, "6": 1}}, "density_in_r2scan_rvv10_g_per_cm3": 6.09, "static_dielectric_constant_in_r2scan": 12.78, "electronic_dielectric_constant_in_r2scan": 4.14, "gap_in_hse06_ev": 2.69, "gap_in_r2scan_ev": 1.5, "cells_found_to_trap_one_hole_stably_with_nothing_added_in_hse06": "6 of 6", "level_of_that_hole_above_valence_edge_in_hse06_ev": {"mean": 0.62, "standard_deviation": 0.11, "sites": 6}, "cells_found_to_trap_one_electron_stably_with_nothing_added_in_hse06": "0 of 6"}, "run_times": ["a batch of r²SCAN relaxations in our DFT code, 107 runs (105 atoms): 16 to 1,330 s each on 16 vCPUs (AMD EPYC).", "a batch of r²SCAN single points in our DFT code, 6 runs (105 atoms): 10 to 14 s each on 16 vCPUs (AMD EPYC).", "a batch of HSE06 relaxations in our DFT code, 41 runs (105 atoms): 92 to 1,017 s each on 16 vCPUs (AMD EPYC).", "a batch of HSE06 single points in our DFT code, 6 runs (105 atoms): 35 to 43 s each on 16 vCPUs (AMD EPYC).", "a further HSE06 relaxation in our DFT code, 4 runs (105 atoms): 871 to 1,438 s each on 8 vCPUs (Intel Xeon).", "a further HSE06 relaxation in our DFT code, 2 runs (105 atoms): 188 to 196 s each on 16 vCPUs (Intel Xeon)."]}